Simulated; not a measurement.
{"material": "amorphous SiO₂/largely crystalline HfO₂ with an oxide layer of 75% Cs and 25% Mg", "family": "dipole layers between amorphous silica and largely crystalline hafnia", "design": {"dopant": "Cs", "codopant": "Mg", "share": 25}, "added_cations_1e14_per_cm2": {"Cs": 5.44, "Mg": 1.81}, "method": "Learned potentials made this structure. NEP89 quenched the two films, and PET-MAD relaxed them, and then, with every mass set to 25 u, melted the middle of the stack at 5000 K, held it at 3200 K for 4.5 ps, cooled it to 1400 K in 9 ps and then to 100 K, and relaxed it. r²SCAN at 500 eV (PAW, Γ point, dipole correction) then relaxed it for up to 12 steps, towards 0.12 eV/Å. Atoms tagged 0 stayed where the potentials put them, and those tagged 2 moved as one body. The undoped stacks' and crystalline oxides' values were calculated beforehand in the DFT code, with the same PAW files. A threshold shift is the vacuum step of a blank, which is the same stack with a layer of HfO₂, less this stack's.", "check_against_measurements": "This method missed its check: for six elements, differences between mean shifts were 0.32 V off, where 0.25 was allowed and predicting no change gives 0.44. That supports a large change's direction, and not its size. The other quantities are unchecked. No measured shift was compared for Cs.", "limits": "There is no silicon channel, gate metal or fixed charge, and the layer was put at the interface by hand. The potentials have no explicit long-range electrostatics. PET-MAD's energies favour large dipoles more than r²SCAN's do, so it probably exaggerates differences between layers. The slab's free faces can set its gap. The melt's height is fixed by an assumed volume for each oxide, which the added thickness mostly repeats.", "note": "This is one small glass. Its step scatters from glass to glass by 0.6 to 1.2 V, depending on the layer, so only the mean of many is a prediction. A state's shares are as the DFT code divides it among the atoms, and another division would give other shares.", "zero_of_the_shifts": "The blank only adds HfO₂ to HfO₂, which should shift nothing, yet its vacuum step lies 0.26 ± 0.05 V from that of the stack with no layer, for an unknown cause. So the zero of these shifts is unsure by about that much, and those from the blank were mostly more negative than the measured ones.", "threshold_shift_of_all_cells_V": {"mean": -1.752, "standard_error": 0.116, "cells": 122, "mean_from_the_stack_with_no_layer": -1.481}, "r2SCAN": {"vacuum_step_hafnia_less_silica_eV": 2.228, "slab_gap_eV": 0.77, "highest_filled_state_shares": {"O": 0.91, "Si": 0.0, "Hf": 0.07, "Mg": 0.0, "Cs": 0.02}, "lowest_empty_state_shares": {"O": 0.58, "Si": 0.38, "Hf": 0.0, "Mg": 0.03, "Cs": 0.0}, "threshold_shift_V": -3.872, "largest_force_left_eV_per_angstrom": 0.295, "dopants": {"Cs": {"effective_coordination_number": 4.12, "oxygen_bond_angstrom": 2.944, "share_of_its_oxygens_on_Si": 0.29, "share_of_its_oxygens_on_Hf": 0.76}, "Mg": {"effective_coordination_number": 3.19, "oxygen_bond_angstrom": 1.91, "share_of_its_oxygens_on_Si": 1.0, "share_of_its_oxygens_on_Hf": 0.0}}, "Si_O_Si_bridges": 43, "oxygens_on_one_Si": 8, "O_O_bonds": 0}, "structure_from_the_learned_potentials": {"cell_angstrom": [10.5, 10.5, 30.0], "elements": "O Si Si O O Si Si O O Si O O Si O O O O O Si O O O O O O O O O Si O O Si O O O Si Si O O O Si O O O Si O O Si O O Si Si Si O Si O O O O Si O O Si Si Si O Si Si O O O O O O Hf O Hf Hf O O O O Hf Hf O Hf O O O O O O Hf Hf O O Hf Hf O O Hf O O Hf Hf O O O O Hf Hf O O Hf O O Hf O O O O O Hf O O Hf O Hf O Hf O O O O Hf O O O Hf O O O O Hf O Mg Cs O Mg Cs O Cs Cs O O Cs Cs", "tags": "0111010000010110100011110101010100000000111101111010001110010101110110011122112221212211122212112211221222211112112111221212121112222212112211211111111111111", "positions_angstrom": [[0.079, 10.281, 7.685], [0.52, 6.599, 11.41], [6.429, 7.178, 11.615], [0.683, 3.48, 9.805], [1.404, 2.57, 7.482], [6.681, 2.884, 9.066], [5.028, 10.358, 7.05], [2.867, 2.865, 5.371], [10.083, 4.404, 7.705], [9.795, 4.608, 6.094], [2.537, 8.238, 8.454], [10.451, 7.963, 10.364], [1.362, 2.436, 5.86], [9.956, 5.465, 11.42], [5.23, 2.52, 9.525], [9.0, 10.304, 5.526], [8.408, 6.546, 9.231], [5.268, 10.115, 8.629], [1.043, 3.939, 8.281], [8.203, 4.44, 5.742], [8.577, 9.35, 9.471], [3.912, 9.214, 12.093], [5.722, 7.554, 13.091], [2.988, 1.014, 13.365], [4.459, 1.349, 6.746], [0.444, 1.431, 14.411], [0.972, 0.906, 5.47], [4.67, 0.949, 11.394], [0.024, 10.211, 6.048], [4.102, 3.652, 11.561], [4.045, 9.175, 6.517], [4.101, 7.732, 12.853], [6.815, 3.069, 7.526], [0.403, 8.743, 5.527], [2.076, 5.134, 7.887], [9.358, 0.05, 8.738], [3.682, 5.298, 8.108], [0.218, 3.483, 5.333], [10.279, 6.094, 5.644], [7.656, 1.917, 5.407], [4.3, 0.207, 12.878], [1.197, 9.701, 13.075], [0.684, 8.314, 15.28], [6.111, 5.532, 11.483], [0.621, 7.326, 6.267], [3.686, 6.322, 12.084], [0.978, 7.168, 12.805], [4.074, 2.274, 10.663], [5.636, 7.874, 10.457], [2.228, 7.192, 6.056], [1.346, 0.831, 13.313], [4.264, 2.882, 6.218], [7.805, 0.562, 6.272], [8.265, 0.832, 7.817], [0.977, 1.925, 10.36], [4.142, 5.327, 9.638], [7.834, 3.266, 10.007], [6.435, 10.212, 6.267], [4.238, 3.925, 7.475], [1.446, 8.314, 13.912], [4.31, 6.599, 7.355], [1.666, 6.435, 10.198], [3.308, 7.849, 7.065], [4.517, 5.222, 11.199], [1.185, 7.559, 9.119], [10.23, 1.011, 9.768], [7.058, 3.302, 5.955], [8.711, 7.83, 10.07], [3.075, 7.923, 14.085], [5.545, 3.432, 5.338], [0.199, 7.421, 7.851], [0.887, 1.644, 11.915], [1.685, 7.022, 20.62], [8.677, 7.252, 16.903], [4.223, 3.739, 23.141], [0.341, 3.742, 24.616], [0.412, 8.89, 20.48], [5.808, 9.193, 20.527], [5.638, 5.494, 22.658], [3.109, 5.489, 22.853], [2.783, 0.238, 24.664], [0.186, 5.501, 15.707], [6.886, 1.988, 24.242], [0.326, 5.507, 20.537], [8.36, 5.489, 22.853], [6.887, 8.988, 24.242], [4.107, 5.471, 19.145], [3.356, 0.12, 16.992], [4.434, 3.672, 21.051], [8.032, 7.237, 24.665], [5.592, 3.742, 24.613], [5.636, 1.992, 22.656], [5.597, 5.328, 20.487], [1.638, 8.986, 24.243], [10.196, 8.445, 18.699], [7.579, 3.697, 17.161], [1.637, 5.488, 24.244], [4.224, 7.239, 23.142], [1.55, 4.008, 20.155], [9.837, 5.544, 18.765], [1.637, 1.988, 24.241], [0.342, 0.242, 24.615], [6.87, 3.515, 20.188], [9.475, 3.739, 23.141], [9.474, 7.24, 23.142], [0.341, 7.243, 24.618], [0.387, 1.993, 22.658], [2.117, 9.307, 19.616], [2.934, 3.564, 17.21], [0.26, 6.974, 16.813], [8.492, 7.325, 18.856], [3.11, 8.988, 22.853], [4.76, 7.239, 20.989], [8.343, 3.965, 18.822], [8.033, 0.238, 24.664], [4.525, 8.935, 18.956], [0.299, 2.156, 20.398], [1.976, 1.651, 19.383], [2.782, 7.236, 24.666], [3.109, 1.991, 22.852], [2.104, 7.0, 17.697], [8.359, 8.99, 22.853], [3.382, 0.233, 18.841], [2.783, 3.738, 24.667], [4.378, 0.23, 21.01], [9.473, 0.24, 23.14], [6.941, 0.358, 20.591], [5.784, 1.902, 20.59], [10.15, 0.238, 20.929], [4.222, 0.24, 23.14], [5.591, 0.243, 24.614], [0.388, 5.493, 22.659], [8.36, 1.99, 22.852], [5.591, 7.242, 24.617], [3.146, 7.394, 19.279], [0.388, 8.992, 22.657], [4.645, 1.95, 18.922], [9.581, 2.37, 18.918], [6.888, 5.488, 24.243], [5.638, 8.992, 22.658], [9.552, 7.258, 20.987], [7.144, 8.638, 19.221], [8.033, 3.738, 24.666], [3.177, 3.492, 19.025], [7.997, 7.714, 11.562], [4.807, 9.537, 10.286], [0.15, 0.448, 17.01], [2.621, 1.872, 10.028], [9.017, 4.814, 9.87], [8.372, 0.432, 13.021], [9.646, 3.844, 21.077], [8.127, 5.146, 14.844], [5.25, 2.253, 16.094], [5.531, 0.118, 13.807], [7.194, 5.828, 19.395], [2.141, 4.071, 14.65], [5.623, 8.648, 16.328]]}, "structure_after_r2SCAN": {"cell_angstrom": [10.5, 10.5, 30.0], "elements": "O Si Si O O Si Si O O Si O O Si O O O O O Si O O O O O O O O O Si O O Si O O O Si Si O O O Si O O O Si O O Si O O Si Si Si O Si O O O O Si O O Si Si Si O Si Si O O O O O O Hf O Hf Hf O O O O Hf Hf O Hf O O O O O O Hf Hf O O Hf Hf O O Hf O O Hf Hf O O O O Hf Hf O O Hf O O Hf O O O O O Hf O O Hf O Hf O Hf O O O O Hf O O O Hf O O O O Hf O Mg Cs O Mg Cs O Cs Cs O O Cs Cs", "tags": "0111010000010110100011110101010100000000111101111010001110010101110110011122112221212211122212112211221222211112112111221212121112222212112211211111111111111", "positions_angstrom": [[0.079, 10.281, 7.685], [0.545, 6.578, 11.426], [6.474, 7.172, 11.605], [0.742, 3.458, 9.801], [1.404, 2.57, 7.482], [6.65, 2.85, 9.07], [5.028, 10.358, 7.05], [2.867, 2.865, 5.371], [10.083, 4.404, 7.705], [9.795, 4.608, 6.094], [2.537, 8.238, 8.454], [10.467, 7.955, 10.362], [1.362, 2.436, 5.86], [9.995, 5.437, 11.402], [5.208, 2.439, 9.513], [9.0, 10.304, 5.526], [8.417, 6.552, 9.225], [5.268, 10.115, 8.629], [1.043, 3.939, 8.281], [8.203, 4.44, 5.742], [8.584, 9.326, 9.423], [3.919, 9.168, 12.051], [5.743, 7.52, 13.061], [2.929, 0.932, 13.348], [4.459, 1.349, 6.746], [0.379, 1.218, 14.457], [0.972, 0.906, 5.47], [4.701, 0.926, 11.457], [0.024, 10.211, 6.048], [4.135, 3.636, 11.539], [4.045, 9.175, 6.517], [4.121, 7.709, 12.836], [6.815, 3.069, 7.526], [0.403, 8.743, 5.527], [2.076, 5.134, 7.887], [9.358, 0.05, 8.738], [3.682, 5.298, 8.108], [0.218, 3.483, 5.333], [10.279, 6.094, 5.644], [7.656, 1.917, 5.407], [4.269, 0.142, 12.923], [1.193, 9.602, 12.991], [0.755, 8.369, 15.317], [6.148, 5.527, 11.424], [0.621, 7.326, 6.267], [3.722, 6.301, 12.055], [0.97, 7.098, 12.847], [4.082, 2.224, 10.705], [5.76, 7.91, 10.422], [2.228, 7.192, 6.056], [1.275, 0.729, 13.298], [4.264, 2.882, 6.218], [7.805, 0.562, 6.272], [8.265, 0.832, 7.817], [0.981, 1.905, 10.387], [4.169, 5.313, 9.621], [7.802, 3.26, 9.992], [6.435, 10.212, 6.267], [4.238, 3.925, 7.475], [1.458, 8.276, 13.926], [4.31, 6.599, 7.355], [1.693, 6.449, 10.206], [3.308, 7.849, 7.065], [4.551, 5.2, 11.186], [1.184, 7.56, 9.131], [10.249, 1.006, 9.741], [7.058, 3.302, 5.955], [8.72, 7.832, 10.074], [3.091, 7.887, 14.06], [5.545, 3.432, 5.338], [0.199, 7.421, 7.851], [0.863, 1.612, 11.931], [1.895, 7.363, 20.83], [8.949, 7.535, 17.021], [4.452, 4.084, 23.323], [0.57, 4.086, 24.797], [0.61, 9.238, 20.67], [6.051, 9.535, 20.712], [5.867, 5.838, 22.84], [3.337, 5.833, 23.035], [3.011, 0.582, 24.846], [0.5, 5.615, 15.959], [7.115, 2.332, 24.423], [0.541, 5.853, 20.742], [8.589, 5.834, 23.035], [7.116, 9.332, 24.424], [4.359, 5.834, 19.339], [3.507, 0.436, 17.22], [4.673, 4.019, 21.205], [8.261, 7.582, 24.847], [5.82, 4.086, 24.795], [5.864, 2.336, 22.838], [5.85, 5.667, 20.681], [1.866, 9.331, 24.425], [10.417, 8.81, 18.856], [7.803, 4.017, 17.368], [1.866, 5.832, 24.426], [4.453, 7.584, 23.324], [1.781, 4.386, 20.296], [10.13, 5.909, 18.885], [1.866, 2.333, 24.423], [0.57, 0.586, 24.797], [7.104, 3.85, 20.356], [9.703, 4.083, 23.323], [9.702, 7.585, 23.324], [0.569, 7.588, 24.799], [0.615, 2.337, 22.84], [2.342, 9.657, 19.863], [3.279, 3.947, 17.385], [0.506, 7.093, 17.074], [8.712, 7.687, 19.007], [3.338, 9.332, 23.035], [4.984, 7.585, 21.163], [8.594, 4.307, 19.026], [8.261, 0.582, 24.846], [4.74, 9.273, 19.153], [0.536, 2.512, 20.59], [2.225, 2.012, 19.588], [3.011, 7.58, 24.848], [3.338, 2.335, 23.034], [2.395, 7.407, 17.876], [8.588, 9.334, 23.035], [3.612, 0.57, 19.09], [3.012, 4.082, 24.849], [4.626, 0.567, 21.171], [9.702, 0.584, 23.322], [7.182, 0.691, 20.759], [6.029, 2.238, 20.786], [10.385, 0.596, 21.084], [4.451, 0.584, 23.322], [5.819, 0.588, 24.796], [0.617, 5.838, 22.841], [8.588, 2.334, 23.033], [5.819, 7.587, 24.799], [3.372, 7.739, 19.548], [0.616, 9.337, 22.839], [4.878, 2.274, 19.111], [9.867, 2.737, 19.066], [7.116, 5.832, 24.425], [5.866, 9.336, 22.84], [9.76, 7.598, 21.128], [7.346, 8.963, 19.35], [8.262, 4.082, 24.848], [3.438, 3.843, 19.224], [8.057, 7.662, 11.576], [4.922, 9.577, 10.341], [0.528, 0.807, 17.249], [2.634, 1.813, 10.068], [8.874, 4.852, 10.006], [8.475, -0.764, 14.985], [9.864, 4.195, 21.232], [8.418, 5.293, 15.057], [5.531, 2.422, 16.312], [5.444, -0.043, 13.899], [7.489, 6.168, 19.622], [2.185, 3.843, 14.931], [4.954, 8.56, 16.441]]}, "run_times": ["melt and quench of 2 cells with the learned potential PET-MAD, 64 runs (157 atoms): 2,923 to 5,324 s each on 4 vCPUs (AMD EPYC, Intel Xeon).", "r²SCAN relaxation, 126 runs (157 atoms): 111 to 1,093 s each on 16 vCPUs (AMD EPYC, Intel Xeon).", "HSE06 single point, 4 runs (157 atoms): 379 to 848 s each on 16 vCPUs (AMD EPYC, Intel Xeon)."]}